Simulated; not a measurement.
{"title": "Co-reactant's ligand exchange, on α-cristobalite SiO₂(101) with 4.9 single silanols per nm²: first Ge(OMe)₄ binds at O–H and loses OMe as MeOH; and in this step H₂O replaces the grafted group's OMe with OH, releasing MeOH", "sort": "co-reactant's ligand exchange", "process": "Steps of this sort occur in a co-reactant's half-cycle of atomic layer deposition. These molecules and this surface are one of many combinations that were calculated for comparison, and need not be a working process.", "equation": "O–Ge(OMe)₃* + H₂O → O–Ge(OH)(OMe)₂* + MeOH", "notation": "A star marks what is bound to the surface. The atoms before a grafted atom count the surface's hydrogens that its ligands have taken, and it may be bonded to more. OMe is methoxo.", "surface": "α-cristobalite SiO₂(101) with 4.9 single silanols per nm², carrying the product of O–H* + Ge(OMe)₄ → O–Ge(OMe)₃* + MeOH. Its Ge atom is bonded to one O of the face's own", "molecules": ["Ge(OMe)₄, tetramethoxygermane", "H₂O, water", "MeOH, methanol"], "series": [{"series": "on α-cristobalite SiO₂(101) with 4.9 single silanols per nm²: first M(OMe)₄ binds at O–H and loses OMe as MeOH; and in this step H₂O replaces the grafted group's OMe with OH, releasing MeOH", "what_changes": "the central atom M", "here": "Ge"}, {"series": "on α-cristobalite SiO₂(101) with 4.9 single silanols per nm²: first GeL₄ binds at O–H and loses L as HL; and in this step H₂O replaces the grafted group's L with OH, releasing HL", "what_changes": "the ligand L", "here": "OMe"}, {"series": "on α-cristobalite SiO₂(101) with 4.9 single silanols per nm²: first Ge(OMe)₄ binds at O–H and loses OMe as MeOH; and in this step HY replaces the grafted group's OMe with Y, releasing MeOH", "what_changes": "the molecule HY", "here": "H₂O"}, {"series": "on α-cristobalite SiO₂(101) with 4.9 single silanols per nm²: first Ge(OMe)₄ binds at O–H and loses OMe as MeOH; and in this step H₂O replaces the grafted group's OMe with OH, releasing MeOH, with or without a helper, whose own adsorption counts in energies from the gas", "what_changes": "the helping molecule", "here": "none"}], "method": {"slab": "The slab was cut from the bulk crystal, with two sheets of tetrahedra. Its lowest layers are held at the bulk's places, and their cut bonds are capped with H. Its top was annealed with the learned potential PET-MAD-S 1.6, and r²SCAN+rVV10 then chose among several forms. The cell has r²SCAN+rVV10's own lattice constants. For this record DFT relaxed all but the 40 held atoms of the slab's 127 (GeSi₃₂C₃H₂₄O₆₇), in a periodic cell of 12.86 by 12.86 Å at 99° (1.63 nm²) that is 25 Å high. Any DFT that went into making the slab beforehand, as for its lattice constants, was done in our DFT code, another plane-wave PAW code.", "dft": "Plane-wave PAW DFT in VASP 6.6.1, with a cutoff of 500 eV, the Γ point alone, Gaussian smearing of 0.01 eV and a dipole correction. Each gas is one molecule in a box, at the same cutoff. The PAW datasets are VASP's C_GW_new, Ge_d, H_GW, O_GW_new and Si, whose projectors are applied in real space on slabs. Structures were converged on r²SCAN+rVV10's own forces, to 0.03 eV/Å unless a doubt says otherwise, by our optimiser, in which a learned potential only chooses the next point. Each energy is then a single point from a fresh start, with its total moment held at a whole number. Where a closed shell on a slab had orbitals that polarise easily, or a narrow gap, a start with opposed moments was tried too, and a triplet if that won, if the gap was narrow or, in r²SCAN+rVV10, if one atom had filled and empty levels close together. A molecule with a small gap was tried at other total moments. Other methods began from r²SCAN+rVV10's moments, and on a slab kept an open shell's total. The lowest state is given, and that search can miss a lower one. The values in HSE06-D3(BJ), rev-vdW-DF2 and RPBE are such single points on r²SCAN+rVV10's structures, and not those methods' own minima or saddles. RPBE has no dispersion term, so can put a state that dispersion binds, as it does a large adsorbed molecule, far too high. Short launches in RPBE start each run, seed its spins, and print the charges of r²SCAN+rVV10's orbitals, which they then hold still. Their energies and forces, of which VASP can warn, aren't used.", "search": "Paths were searched with the potential PET-MAD (PET-MAD-S 1.6, learned from r²SCAN without spin), with D3(BJ) added. From 7 choices of reacting atoms it relaxed 208 poses with the bonds half made, tried to climb from 32 of them to saddles, and drove the bonds from 20 other starts, and found 34 paths, repeats included. The choices were of these sorts: at the grafted Ge, with the molecule's hydrogen going straight to the OMe; at the grafted Ge, with the molecule's proton passed on by an OH bonded to one Si. A second learned potential made 177 further searches for saddles and relaxed 200 poses of the adsorbed gas. The path that is given began as the second potential's proposal. 9 of the lowest paths were then tried in DFT. Each saddle has a negative curvature in DFT, and was followed down on both sides. A lower path, or another reaction altogether, may exist. Any barrier between the gas and the path's start wasn't searched for in DFT.", "clusters": "A value “on a cluster” is the slab's in HSE06-D3(BJ), plus the named method's less HSE06-D3(BJ)'s on CH12GeO6Si, which is cut from each structure around the reacting atoms, with H on its 6 cut bonds. A gas is its own cluster. Those runs are PySCF's, all-electron and scalar-relativistic (X2C), with density fitting and no counterpoise correction. The functionals are in x2c-TZVPPall with added diffuse functions, and the VV10 and rVV10 terms are evaluated on densities that were converged without them. CCSD(T) is on restricted Hartree–Fock orbitals in x2c-TZVPPall, with a frozen core, and without the empty natural orbitals that MP2 and HSE06 hardly fill. MP2 adds those orbitals and the step to x2c-QZVPPall with diffuse functions, without extrapolating. Whatever the cluster leaves out, such as most of a molecule's binding by dispersion, stays the hybrid's. As a test of the cut, the change from r²SCAN+rVV10 to HSE06-D3(BJ) in the barrier differs by 0.01 eV between cluster and slab, or 2% of that value. In six other cases, ωB97M-V's values on a cluster lay a mean 0.07 eV (6%) from its values on the whole slab in our DFT code, mostly binding more, and 0.19 eV (25%) for one adsorption.", "zero_point_terms": "They are harmonic, from the vibrations of 15 atoms at and around the reacting bonds, with all the others held. Each is for r²SCAN+rVV10's own states, and needn't suit a method whose value is between others. DFT's are from central differences of 0.03 Å, which soften the turning of an X–H, so that a free H₂'s or HF's reads up to about 200i cm⁻¹. "}, "known_errors": ["This sort of step missed our check against measurements. Against 4 measured apparent activation energies, of silanes with silica's OH and of water with Al–CH₃, with zero-point terms added, r²SCAN+rVV10 was off by 0.27 eV on average (31% of their mean size), and too low in 2. On the same structures the error was 0.26 eV (30%) in HSE06-D3(BJ), 0.28 eV (33%) in rev-vdW-DF2, 0.48 eV (56%) in RPBE. Of 5 differences over 0.3 eV between those cases, r²SCAN+rVV10 had the right sign in 3, and was off by 0.45 eV (55%) on average. One reference was measured in supercritical CO₂, and one is our slope through two measured rates. No barrier of a metal precursor, or on a nitride, was checked. As a rough test of energies, one molecule's ligand exchanges in r²SCAN+rVV10 released this share of a whole cycle's measured heat, which includes the film's condensation: 72% for Al₂O₃. These checks, and any counts of repeated searches, are from calculations in our DFT code, another code. On our DFT code's structures for 81 cases, VASP's barriers and energies differed from that code's by a mean 0.016 eV in r²SCAN+rVV10 (1.4% of their mean size), by 0.009 eV or less in HSE06-D3(BJ) and RPBE (under 1%), and by 0.031 eV in rev-vdW-DF2 (3%). In the 38 quickest of 64 cases that were repeated whole, r²SCAN+rVV10's values differed by a median 0.013 eV (1%). But three of those searches ended with another path or site, and had values up to fourfold, or 1.5 eV, apart.", "In 97 random steps of this kind, searched with one potential, a second search with twice the tries found a path more than 0.1 eV lower, or one with no barrier, in 16, where barriers averaged 0.9 eV. Three slower ones hadn't ended, and neither search can find a mechanism that wasn't among its routes.", "In our DFT code, a finer k-mesh moved barriers and reaction energies by under 0.01 eV on average (under 1%), and by 0.17 eV at most.", "Energies are electronic ones, extrapolated to no smearing, with no zero-point, thermal or entropy terms and no spin–orbit coupling. They hold for this slab and coverage, and the slab's size wasn't varied for this case."], "doubts": ["Some of these results are doubtful; see the notes after them."], "reacting_bonds": {"site_and_mechanism": "at the grafted Ge, with the molecule's proton passed on by an OH bonded to one Si", "bonds_to_form": ["Ge112–O128", "H129–O97", "H101–O114"], "bonds_to_break": ["O128–H129", "O97–H101", "Ge112–O114"]}, "outcome": "Two saddles were found on the path. The path's largest rise is from the adsorbed complex to the products apart.", "values": [{"quantity": "barrier", "definition": "The energy of saddle 1 less that of the adsorbed complex. It's the path's largest rise from a minimum to a later saddle. The path itself starts 0.41 eV above the latter, and no barrier between those two was calculated. In CCSD(T) on a cluster, HSE06-D3(BJ), RPBE and ωB97M-V on a cluster, another of the path's saddles or minima gives a larger value, which is the one given.", "eV": {"r²SCAN+rVV10": 0.75, "CCSD(T) on a cluster": 1.08, "HSE06-D3(BJ)": 0.91, "rev-vdW-DF2": 0.79, "RPBE": 1.03, "ωB97M-V on a cluster": 0.96}, "agreement": "The slab's 3 methods with dispersion span 0.16 eV, or 21% of r²SCAN+rVV10's value.", "zero_point_term_to_add_eV": {"r²SCAN+rVV10": -0.01}}, {"quantity": "saddle's energy from the gas", "definition": "The energy of saddle 1 less that of the reactants apart. It's negative where the saddle lies below the gas's level. In CCSD(T) on a cluster, HSE06-D3(BJ), RPBE and ωB97M-V on a cluster, another of the path's saddles or minima gives a larger value, which is the one given.", "eV": {"r²SCAN+rVV10": -0.02, "CCSD(T) on a cluster": 0.33, "HSE06-D3(BJ)": 0.15, "rev-vdW-DF2": 0.07, "RPBE": 0.64, "ωB97M-V on a cluster": 0.21}, "agreement": "The slab's 3 methods with dispersion lie on both sides of zero, and span 0.17 eV.", "zero_point_term_to_add_eV": {"r²SCAN+rVV10": 0.11}}, {"quantity": "reverse barrier", "definition": "The energy of saddle 1 less that of the path's end. It's the largest such rise on the way back from the path's end. In CCSD(T) on a cluster, HSE06-D3(BJ), RPBE and ωB97M-V on a cluster, another of the path's saddles or minima gives a larger value, which is the one given.", "eV": {"r²SCAN+rVV10": 0.65, "CCSD(T) on a cluster": 0.9, "HSE06-D3(BJ)": 0.78, "rev-vdW-DF2": 0.66, "RPBE": 0.95, "ωB97M-V on a cluster": 0.81}, "agreement": "The slab's 3 methods with dispersion span 0.13 eV, or 20% of r²SCAN+rVV10's value.", "zero_point_term_to_add_eV": {"r²SCAN+rVV10": -0.02}}, {"quantity": "largest rise", "definition": "Each method's own largest rise from one state to a later one, between the reactants and the products, among the states that it calculated. In r²SCAN+rVV10 it's from the adsorbed complex to the products apart.", "eV": {"r²SCAN+rVV10": 0.91, "CCSD(T) on a cluster": 1.08, "HSE06-D3(BJ)": 0.91, "rev-vdW-DF2": 0.88, "RPBE": 1.03, "ωB97M-V on a cluster": 0.96}, "agreement": "The slab's 3 methods with dispersion span 0.03 eV, or 3% of r²SCAN+rVV10's value.", "zero_point_term_to_add_eV": {"r²SCAN+rVV10": -0.06}}, {"quantity": "adsorption energy", "definition": "The energy of the adsorbed complex less that of the reactants apart. It's negative where the gas binds, before it reacts. Only places near the reacting sites were searched.", "eV": {"r²SCAN+rVV10": -0.78, "CCSD(T) on a cluster": -0.75, "HSE06-D3(BJ)": -0.76, "rev-vdW-DF2": -0.72, "RPBE": -0.39, "ωB97M-V on a cluster": -0.75}, "agreement": "The slab's 3 methods with dispersion agree on the sign, and span 0.06 eV, or 8% of r²SCAN+rVV10's value. RPBE, without dispersion, has the same sign as r²SCAN+rVV10.", "zero_point_term_to_add_eV": {"r²SCAN+rVV10": 0.12}}, {"quantity": "reaction energy", "definition": "The energy of the products apart less that of the reactants apart. It's negative where the step releases energy. The surface after was relaxed from this path's end, and may not be in its lowest form.", "eV": {"r²SCAN+rVV10": 0.13, "CCSD(T) on a cluster": 0.19, "HSE06-D3(BJ)": 0.12, "rev-vdW-DF2": 0.16, "RPBE": -0.02, "ωB97M-V on a cluster": 0.15}, "agreement": "The slab's 3 methods with dispersion agree on the sign, and span 0.04 eV, or 31% of r²SCAN+rVV10's value.", "zero_point_term_to_add_eV": {"r²SCAN+rVV10": 0.06}}, {"quantity": "reaction energy to the lowest product found", "definition": "The same equation's energy, to the lowest product of a separate search over sites and conformers, which a learned potential proposed and DFT relaxed. No path to that product was calculated. This case's series take this value. Its route or site, before it relaxed: at the grafted Ge, with the molecule's hydrogen going straight to the OMe. In it Ge112 is bonded to O128, O105, O124 and O114; O128 is bonded to H130 and Ge112.", "eV": {"r²SCAN+rVV10": 0.04, "HSE06-D3(BJ)": 0.04, "rev-vdW-DF2": 0.06, "RPBE": -0.08}, "agreement": "The slab's 3 methods with dispersion agree on the sign, and span 0.02 eV. RPBE, without dispersion, has the opposite sign to r²SCAN+rVV10."}, {"quantity": "reaction energy before anything leaves", "definition": "The energy of the path's end less that of the reactants apart.", "eV": {"r²SCAN+rVV10": -0.67, "CCSD(T) on a cluster": -0.57, "HSE06-D3(BJ)": -0.63, "rev-vdW-DF2": -0.59, "RPBE": -0.31, "ωB97M-V on a cluster": -0.61}, "agreement": "The slab's 3 methods with dispersion agree on the sign, and span 0.08 eV, or 12% of r²SCAN+rVV10's value. RPBE, without dispersion, has the same sign as r²SCAN+rVV10.", "zero_point_term_to_add_eV": {"r²SCAN+rVV10": 0.12}}, {"quantity": "desorption energy of what leaves", "definition": "The energy of the products apart less that of the path's end. It includes the surface's relaxation afterwards, and no barrier to it was searched for.", "eV": {"r²SCAN+rVV10": 0.8, "CCSD(T) on a cluster": 0.75, "HSE06-D3(BJ)": 0.75, "rev-vdW-DF2": 0.75, "RPBE": 0.29, "ωB97M-V on a cluster": 0.76}, "agreement": "The slab's 3 methods with dispersion agree on the sign, and span 0.05 eV, or 6% of r²SCAN+rVV10's value. RPBE, without dispersion, has the same sign as r²SCAN+rVV10.", "zero_point_term_to_add_eV": {"r²SCAN+rVV10": -0.06}}], "rate_constants": {"about": "log₁₀ of rates in s⁻¹ over one saddle at one site, by harmonic transition-state theory. Each takes its method's energies, and r²SCAN+rVV10's quantum vibrations of the atoms that the zero-point terms cover, with those under 50 cm⁻¹ raised to that. The spread is that of the methods with dispersion. It isn't the whole error, since tunnelling, other paths, anharmonic motion and the other atoms' entropy are left out. None is given where a barrier is too low for the theory, or from a molecule that the method binds by under 3kT. They haven't been checked against measurements, and aren't rates of growth or etching.", "tables": [{"of": "From the gas over saddle 1. It's for a free site and an ideal gas at 1 Torr, and holds while adsorbed molecules mostly desorb again. None is given where they would mostly fill the site. In CCSD(T) on a cluster, RPBE and ωB97M-V on a cluster another saddle or minimum gives a larger rise, so there the step is probably slower. The products lie above this saddle, so the whole step can be far slower.", "rates": [{"celsius": 100, "log10_per_second": {"r²SCAN+rVV10": 1.3, "CCSD(T) on a cluster": -1.4, "HSE06-D3(BJ)": -0.8, "rev-vdW-DF2": 0.0, "RPBE": -5.0, "ωB97M-V on a cluster": -0.2}, "spread_in_decades": 2.7}, {"celsius": 200, "log10_per_second": {"r²SCAN+rVV10": 1.4, "CCSD(T) on a cluster": -0.7, "HSE06-D3(BJ)": -0.2, "rev-vdW-DF2": 0.4, "RPBE": -3.5, "ωB97M-V on a cluster": 0.3}, "spread_in_decades": 2.1}, {"celsius": 300, "log10_per_second": {"r²SCAN+rVV10": 1.5, "CCSD(T) on a cluster": -0.2, "HSE06-D3(BJ)": 0.2, "rev-vdW-DF2": 0.7, "RPBE": -2.5, "ωB97M-V on a cluster": 0.6}, "spread_in_decades": 1.7}, {"celsius": 400, "log10_per_second": {"r²SCAN+rVV10": 1.7, "CCSD(T) on a cluster": 0.2, "HSE06-D3(BJ)": 0.5, "rev-vdW-DF2": 1.0, "RPBE": -1.8, "ωB97M-V on a cluster": 0.9}, "spread_in_decades": 1.5}]}, {"of": "From the adsorbed complex over saddle 1. The molecule can desorb instead, so this doesn't rank gases by how readily they react. In CCSD(T) on a cluster, RPBE and ωB97M-V on a cluster another saddle or minimum gives a larger rise, so there the step is probably slower. The products lie above this saddle, so the whole step can be far slower.", "rates": [{"celsius": 100, "log10_per_second": {"r²SCAN+rVV10": 2.7, "CCSD(T) on a cluster": 0.4, "HSE06-D3(BJ)": 1.0, "rev-vdW-DF2": 2.3, "RPBE": 1.7, "ωB97M-V on a cluster": 1.6}, "spread_in_decades": 2.3}, {"celsius": 200, "log10_per_second": {"r²SCAN+rVV10": 4.9, "CCSD(T) on a cluster": 3.0, "HSE06-D3(BJ)": 3.5, "rev-vdW-DF2": 4.5, "RPBE": 4.1, "ωB97M-V on a cluster": 4.0}, "spread_in_decades": 1.9}, {"celsius": 300, "log10_per_second": {"r²SCAN+rVV10": 6.3, "CCSD(T) on a cluster": 4.7, "HSE06-D3(BJ)": 5.1, "rev-vdW-DF2": 5.9, "RPBE": 5.6, "ωB97M-V on a cluster": 5.6}, "spread_in_decades": 1.6}, {"celsius": 400, "log10_per_second": {"r²SCAN+rVV10": 7.2, "CCSD(T) on a cluster": 5.9, "HSE06-D3(BJ)": 6.3, "rev-vdW-DF2": 7.0, "RPBE": 6.7, "ωB97M-V on a cluster": 6.6}, "spread_in_decades": 1.3}]}, {"of": "Backwards from the path's end over saddle 1. The molecule can desorb instead, so this doesn't rank gases by how readily they react. In CCSD(T) on a cluster, RPBE and ωB97M-V on a cluster another saddle or minimum gives a larger rise, so there the step is probably slower.", "rates": [{"celsius": 100, "log10_per_second": {"r²SCAN+rVV10": 3.8, "CCSD(T) on a cluster": 2.6, "HSE06-D3(BJ)": 2.4, "rev-vdW-DF2": 3.7, "RPBE": 2.5, "ωB97M-V on a cluster": 3.3}, "spread_in_decades": 1.4}, {"celsius": 200, "log10_per_second": {"r²SCAN+rVV10": 5.7, "CCSD(T) on a cluster": 4.7, "HSE06-D3(BJ)": 4.6, "rev-vdW-DF2": 5.6, "RPBE": 4.7, "ωB97M-V on a cluster": 5.3}, "spread_in_decades": 1.1}, {"celsius": 300, "log10_per_second": {"r²SCAN+rVV10": 7.0, "CCSD(T) on a cluster": 6.1, "HSE06-D3(BJ)": 6.1, "rev-vdW-DF2": 6.9, "RPBE": 6.1, "ωB97M-V on a cluster": 6.6}, "spread_in_decades": 0.9}, {"celsius": 400, "log10_per_second": {"r²SCAN+rVV10": 7.8, "CCSD(T) on a cluster": 7.1, "HSE06-D3(BJ)": 7.1, "rev-vdW-DF2": 7.7, "RPBE": 7.1, "ωB97M-V on a cluster": 7.6}, "spread_in_decades": 0.7}]}]}, "notes": ["HSE06-D3(BJ)'s exact exchange is on VASP's coarser grid (PRECFOCK = Fast). "], "states": {"about": "All of these are r²SCAN+rVV10's, unless a key names another method. An atom's number is its place in the cell, and a bonded neighbour is any atom within about 1.3 times the sum of the covalent radii, which at a saddle can be a mere contact. Energies count from the surface before the step, with any arriving gas far away. An imaginary wavenumber is from DFT's curvature along a direction that the optimiser's model gave, so its size is roughly a lower limit. Stiff vibrations are the harmonic ones above 1300 cm⁻¹, of the atoms around the reacting bonds alone. A slab's gap and edges are those of the whole thin slab at its k-points, surface states and underside included, so they aren't the material's own. Where a molecule has no bound empty level, its LUMO is a state of its box. The dipole is the whole cell's, and is positive where its positive end is on top. Bader's charges are from VASP's smooth valence density, in basins that critic2 found, and in tests lay up to 0.23 e from those of our DFT code (about 6% of Si's, and 10% of H's). ", "in_order": [{"state": "the surface before the step", "is": "a minimum", "lengths_Å": {"H101–O114": 4.71, "O97–H101": 0.97, "Ge112–O114": 1.76}, "stiff_vibrations_per_cm": [1466, 1491, 1499, 3016, 3101, 3121, 3716], "bonded_neighbours_Å": {"O97": "H101 0.97, Si73 1.62", "H101": "O97 0.97", "Ge112": "O119 1.75, O105 1.75, O114 1.76, O124 1.76", "O114": "C113 1.45, Ge112 1.76"}, "bader_charges_e": {"O97": -1.49, "H101": 0.69, "Ge112": 2.46, "O114": -1.17}, "gap_eV": {"r²SCAN+rVV10": 5.94, "HSE06-D3(BJ)": 7.11}, "band_edges_from_the_vacuum_eV": {"r²SCAN+rVV10": {"highest_filled": -7.39, "lowest_empty": -1.45}, "HSE06-D3(BJ)": {"highest_filled": -8.27, "lowest_empty": -1.16}}, "dipole_e_Å": 0.26}, {"state": "the arriving gas", "is": "a molecule of H₂O", "lengths_Å": {"O128–H129": 0.96}, "stiff_vibrations_per_cm": [1629, 3778, 3882], "bonded_neighbours_Å": {"O128": "H129 0.96, H130 0.96", "H129": "O128 0.96"}, "bader_charges_e": {"O128": -1.25, "H129": 0.62}, "homo_lumo_gap_eV": {"r²SCAN+rVV10": 7.19, "HSE06-D3(BJ)": 7.95}}, {"state": "the adsorbed complex", "is": "a minimum off the path, the lowest that was found with the gas whole, which may lie at another site", "energy_eV": -0.78, "lengths_Å": {"O128–H129": 0.98, "O128–H104": 1.61, "H129–O106": 1.81}, "bonded_neighbours_Å": {"H104": "O100 1.01", "O106": "H109 0.98, Si82 1.62", "O128": "H130 0.97, H129 0.98", "H129": "O128 0.98"}, "bader_charges_e": {"H104": 0.69, "O106": -1.48, "O128": -1.37, "H129": 0.68, "sum over the atoms from the gas": 0.02}, "gap_eV": {"r²SCAN+rVV10": 5.92, "HSE06-D3(BJ)": 7.21}, "dipole_e_Å": 0.19}, {"state": "the path's start", "is": "a minimum", "energy_eV": -0.36, "lengths_Å": {"Ge112–O128": 4.03, "H129–O97": 1.83, "H101–O114": 1.81, "O128–H129": 0.97, "O97–H101": 0.98, "Ge112–O114": 1.77}}, {"state": "saddle 1", "is": "a saddle", "energy_eV": -0.02, "lengths_Å": {"Ge112–O128": 2.69, "H129–O97": 1.94, "H101–O114": 1.69, "O128–H129": 0.97, "O97–H101": 0.99, "Ge112–O114": 1.8}, "angles_deg": {"H129–O128–Ge112": 99, "O114–Ge112–O128": 77, "O128–H129–O97": 147, "H101–O97–H129": 86, "O97–H101–O114": 161, "Ge112–O114–H101": 104}, "bonded_neighbours_Å": {"O97": "H101 0.99, Si73 1.62", "H101": "O97 0.99", "Ge112": "O124 1.75, O105 1.76, O119 1.77, O114 1.80", "O114": "C113 1.45, Ge112 1.80", "O128": "H130 0.97, H129 0.97", "H129": "O128 0.97"}, "bader_charges_e": {"O97": -1.5, "H101": 0.67, "Ge112": 2.46, "O114": -1.18, "O128": -1.32, "H129": 0.67}, "gap_eV": {"r²SCAN+rVV10": 5.57, "HSE06-D3(BJ)": 6.84}, "dipole_e_Å": 0.24}, {"state": "intermediate 1", "is": "a minimum", "energy_eV": -0.18, "lengths_Å": {"Ge112–O128": 2.01, "H129–O97": 1.6, "H101–O114": 1.62, "O128–H129": 1.0, "O97–H101": 1.01, "Ge112–O114": 1.88}}, {"state": "saddle 2", "is": "a saddle", "energy_eV": -0.1, "lengths_Å": {"Ge112–O128": 1.91, "H129–O97": 1.39, "H101–O114": 1.22, "O128–H129": 1.06, "O97–H101": 1.19, "Ge112–O114": 1.99}, "angles_deg": {"H129–O128–Ge112": 110, "O114–Ge112–O128": 83, "O128–H129–O97": 160, "H101–O97–H129": 83, "O97–H101–O114": 161, "Ge112–O114–H101": 105}, "imaginary_wavenumber_per_cm": 463, "bonded_neighbours_Å": {"O97": "H101 1.19, Si73 1.60", "H101": "O97 1.19, O114 1.22", "Ge112": "O124 1.76, O105 1.77, O119 1.80, O128 1.91, O114 1.99", "O114": "H101 1.22, C113 1.44, Ge112 1.99", "O128": "H130 0.98, H129 1.06, Ge112 1.91", "H129": "O128 1.06"}, "bader_charges_e": {"O97": -1.5, "H101": 0.65, "Ge112": 2.51, "O114": -1.19, "O128": -1.34, "H129": 0.69}, "gap_eV": {"r²SCAN+rVV10": 5.16, "HSE06-D3(BJ)": 6.28}, "dipole_e_Å": 0.3}, {"state": "the path's end", "is": "a minimum", "energy_eV": -0.67, "lengths_Å": {"Ge112–O128": 1.77, "H129–O97": 0.99, "H101–O114": 0.98, "O128–H129": 1.62, "O97–H101": 1.84, "Ge112–O114": 3.32}, "bonded_neighbours_Å": {"O97": "H129 0.99, Si73 1.61", "H101": "O114 0.98", "Ge112": "O105 1.75, O124 1.75, O119 1.75, O128 1.77", "O114": "H101 0.98, C113 1.42", "O128": "H130 0.98, Ge112 1.77", "H129": "O97 0.99"}, "bader_charges_e": {"O97": -1.55, "H101": 0.66, "Ge112": 2.47, "O114": -1.21, "O128": -1.3, "H129": 0.73}, "gap_eV": {"r²SCAN+rVV10": 5.54, "HSE06-D3(BJ)": 6.66}, "dipole_e_Å": 0.36}, {"state": "the surface after the step", "is": "a minimum", "lengths_Å": {"Ge112–O128": 1.76, "H129–O97": 0.98, "O128–H129": 1.69}, "stiff_vibrations_per_cm": [3344, 3435], "bonded_neighbours_Å": {"O97": "H129 0.98, Si73 1.60", "Ge112": "O124 1.75, O119 1.75, O128 1.76, O105 1.76", "O128": "H130 0.98, Ge112 1.76", "H129": "O97 0.98"}, "bader_charges_e": {"O97": -1.53, "Ge112": 2.46, "O128": -1.3, "H129": 0.71}, "gap_eV": {"r²SCAN+rVV10": 5.73, "HSE06-D3(BJ)": 6.83}, "band_edges_from_the_vacuum_eV": {"r²SCAN+rVV10": {"highest_filled": -7.13, "lowest_empty": -1.4}, "HSE06-D3(BJ)": {"highest_filled": -8.01, "lowest_empty": -1.18}}, "dipole_e_Å": 0.22}, {"state": "the leaving gas", "is": "a molecule of CH₄O", "lengths_Å": {"H101–O114": 0.96}, "stiff_vibrations_per_cm": [1366, 1466, 1488, 1501, 2983, 3037, 3110, 3799], "bonded_neighbours_Å": {"H101": "O114 0.96", "O114": "H101 0.96, C113 1.42"}, "bader_charges_e": {"H101": 0.6, "O114": -1.16}, "homo_lumo_gap_eV": {"r²SCAN+rVV10": 6.38, "HSE06-D3(BJ)": 7.05}}]}, "structures": {"about": "Positions in Å of the reacting groups and the atoms that hold them, with the vacuum along +z. The slab is periodic in its plane, so two bonded atoms may be printed a cell apart. The minima and saddles are r²SCAN+rVV10's.", "the path's start": "Si73 4.90 7.34 12.33; O97 4.89 7.85 13.88; H101 4.28 8.55 14.18; O105 4.97 11.76 14.29; Ge112 4.58 10.97 15.76; C113 2.99 8.80 16.39; O114 3.45 9.67 15.33; H115 2.53 9.38 17.19; H116 2.24 8.14 15.95; H117 3.82 8.20 16.78; O119 6.07 10.34 16.46; O124 3.68 11.97 16.87; O128 6.84 7.64 15.82; H129 6.14 7.48 15.16; H130 6.57 8.48 16.22", "saddle 1": "Si73 4.89 7.37 12.36; O97 4.93 7.85 13.91; H101 4.32 8.57 14.20; O105 4.87 11.90 14.37; Ge112 4.99 10.76 15.71; C113 2.78 9.05 16.13; O114 3.60 9.75 15.16; H115 2.30 9.77 16.80; H116 2.03 8.52 15.55; H117 3.38 8.35 16.70; O119 6.73 10.48 15.83; O124 4.36 11.44 17.19; O128 5.65 8.31 16.58; H129 5.55 7.82 15.74; H130 6.55 8.67 16.51", "saddle 2": "Si73 4.85 7.40 12.35; O97 4.78 7.97 13.85; H101 4.12 8.82 14.37; O105 4.84 11.71 14.27; Ge112 5.37 10.70 15.62; C113 3.10 8.88 16.21; O114 3.74 9.65 15.18; H115 2.63 9.55 16.93; H116 2.34 8.26 15.73; H117 3.81 8.23 16.73; O119 7.07 11.28 15.78; O124 4.62 11.08 17.17; O128 6.22 8.99 15.49; H129 5.74 8.40 14.75; H130 7.17 9.06 15.26", "the path's end": "Si73 4.84 7.40 12.40; O97 4.65 7.94 13.91; H101 3.39 9.02 14.70; O105 4.96 11.67 14.27; Ge112 6.03 11.07 15.52; C113 2.73 9.04 16.56; O114 3.01 9.68 15.31; H115 2.52 9.83 17.28; H116 1.86 8.38 16.48; H117 3.59 8.47 16.90; O119 7.65 11.73 15.41; O124 5.19 11.46 17.01; O128 6.28 9.33 15.39; H129 5.35 8.42 14.42; H130 7.20 9.10 15.12"}, "notes_on_the_results": {"doubts": ["The path's start lies 0.41 eV above the adsorbed complex. No path up to it was converged, so a higher saddle may lie there. Or a much easier way may start from that complex."]}, "run_times": ["search for the lowest product with the learned potential PET-MAD and D3(BJ), 2 runs (130 to 133 atoms): 433 to 866 s each on 16 vCPUs (AMD EPYC, Intel Xeon).", "first guesses at the step's saddles with the learned potential PET-MAD and D3(BJ), 2 runs (130 to 133 atoms): 524 to 660 s each on 16 vCPUs (AMD EPYC).", "relaxations with a learned potential, and not DFT, 3 runs (124 to 130 atoms): 40 to 61 s each on one shared H100.", "checks of the proposed structures with the learned potential PET-MAD and D3(BJ), 3 runs (130 to 133 atoms): 51 to 1,648 s each on 8 vCPUs (AMD EPYC, Intel Xeon).", "search for the step's paths with the learned potential PET-MAD and D3(BJ) (130 atoms): 7,322 s on 16 vCPUs (AMD EPYC).", "searches for saddles and their ends with a learned potential, and not DFT, 3 runs (130 atoms): 38 to 188 s each on one shared H100.", "single points of a molecule or a capped cluster in HSE06-D3(BJ), ωB97M-V, r²SCAN+rVV10, in a triple-zeta basis, in PySCF, 8 runs (3 to 21 atoms): 15 to 183 s each on 8 vCPUs (AMD EPYC, Intel Xeon).", "CCSD(T) of a molecule or a capped cluster in a triple-zeta basis, with MP2 in a quadruple-zeta one, in PySCF, 6 runs (15 to 21 atoms): 371 to 1,933 s each on 16 vCPUs (AMD EPYC).", "CCSD(T) of a molecule or a capped cluster in a triple-zeta basis, with MP2 in a quadruple-zeta one, in PySCF, 2 runs (3 to 6 atoms): 9 to 12 s each on 8 vCPUs (AMD EPYC, Intel Xeon)."]}